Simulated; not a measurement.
{"formula": "FeAlO2Cl2", "space_group": "Pmm2", "property": "refractive index and optical absorption", "method": {"name": "r²SCAN+U+rVV10 by independent particles, moved to HSE06's gap, without excitons, local fields, phonons or spin–orbit coupling", "program": "dft", "known_error": "We have no test on magnets, and in our tests on 54 other crystals with direct gaps over 1.2 eV, it missed the refractive index measured below the gap by 3% on average."}, "notes": ["In a magnet one shift for all transitions is crude, and those within an ion's own shell, which colour many such crystals, are missing. Local fields would lower the index and the absorption most for light polarised perpendicular to its layers. In our tests on four layered semiconductors, that index less the one within the layers was 0.2 to 0.6 too high, so a large birefringence may be half the real one, and a small one many times too small or of the wrong sign.", "The onsets share the error of HSE06's gap. In our tests on 44 magnetic insulators of 3d metals, HSE06 missed the measured gap, mostly an edge of absorption, by 0.7 eV on average, and was usually too wide.", "The remaining notes are on the crystal's structure and ground state.", "In our tests on oxides, the gap in r²SCAN with a U missed measured ones by 0.5 eV on average, and was about as often too wide as too narrow.", "r²SCAN+U+rVV10 can choose the wrong magnetic order, or give one to a crystal that really has none."], "structure": {"cell": {"a": 3.21, "b": 3.688, "c": 7.879}, "sites": [["Fe", "1a", 0, 0, 0], ["Al", "1d", 0.5, 0.5, 0.2228], ["O", "1b", 0, 0.5, 0.0748], ["O", "1c", 0.5, 0, 0.1713], ["Cl", "1b", 0, 0.5, 0.4344], ["Cl", "1c", 0.5, 0, 0.7807]], "relaxed_in": "r²SCAN+U+rVV10 (U = 2.5 eV on Fe)", "starting_structure": "a calculated one from the Open Quantum Materials Database"}, "values": {"refractive_index_at_long_wavelengths": 1.94, "electronic_permittivity": 3.78, "refractive_index_at_589_nm": 2.02, "refractive_index_at_589_nm_by_polarisation": {"along a": 2.07, "along b": 1.97, "along c": 2.0}, "birefringence_at_long_wavelengths": 0.096, "birefringence_at_589_nm": 0.096, "abbe_number": 16, "onset_of_direct_absorption_at_1_per_μm_eV": 3.42, "onset_above_band_gap_eV": 0.49, "onset_of_direct_absorption_at_10_per_μm_eV": 3.58, "direct_absorption_at_589_nm_per_μm": 0, "efficiency_of_an_ideal_solar_cell_0.5_μm_thick_by_direct_absorption_percent": 1.5}, "ground_state": {"method": "r²SCAN+U+rVV10", "program": "dft", "energy_above_hull_meV_per_atom": 90, "magnetic_order": "antiferromagnetic"}, "notes_on_the_results": {"notes": ["Every transition is moved up by 0.78 eV, which makes the least direct gap 2.94 eV, as in HSE06. That is also its band gap.", "The transition across r²SCAN+U+rVV10's least direct gap is forbidden or nearly so: its Kane energy 2|p|²/m is under 0.01 eV. The first transition at that point whose mean Kane energy is 1 eV or more lies 1.90 eV higher.", "Direct absorption that is under 1 per μm, but can still matter in a thick piece, begins at the least direct gap of 2.94 eV.", "Some polarisation reaches 1 per μm at 3.37 eV, and at 3.51 eV all of them do, a spread of 0.14 eV. By axis, it is first reached at 3.51 eV along a, 3.37 eV along b and 3.47 eV along c.", "Up to 10 eV, the mean ε₂, smoothed by 0.1 eV, has peaks of 2.1 at 4.1 eV, 3.2 at 4.9 eV and 1.9 at 6.5 eV.", "Sunlight (AM1.5G) offers 2.2 mA/cm² above the band gap of 2.94 eV, of which a film 500 nm thick on a mirror, with no reflection at its front, absorbs 0.6. With only the radiative loss of a perfect absorber with that gap, a film's efficiency would be 1.5%."]}, "run_times": {"this_property": ["HSE06 single point with band energies (12 atoms, 63 k-points, bands at 10 k-points, spin-polarised): 66 s on 16 vCPUs (Intel Xeon).", "r²SCAN+U+rVV10 single point with independent-particle optics (12 atoms, 216 k-points, 108-point k-mesh for the optics, 95 bands, k·p interpolation between the k-points, spin-polarised): 2.9 min on 16 vCPUs (Intel Xeon).", "r²SCAN+U+rVV10 single point with independent-particle optics (12 atoms, 216 k-points, 1 k-point for the optics, 29 empty bands, spin-polarised): 50 s on 16 vCPUs (Intel Xeon).", "Together these used 78 vCPU-minutes."]}}